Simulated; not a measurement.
{"formula": "SrSi2O5", "space_group": "Cmce", "property": "barrier to an ion's migration", "of": {"ion": "Sr", "charge": 2, "mechanism": "vacancy", "path": "the easiest"}, "method": {"name": "r²SCAN in a supercell, on paths from nudged elastic bands in the learned potential PET-MAD", "program": "The DFT code, with UPET 0.3.1 and ASE 3.30 for the paths", "known_error": "For doubly charged ions in crystals without moments we have compared only four barriers with measurements, which plain r²SCAN missed by 0.1 to 0.3 eV, three of them too low."}, "notes": ["The barrier is the least energy, above the lowest form of one isolated vacancy, at which the hops that were found join into an endless path. The energy to make the vacancy, its binding to other defects, and zero-point motion are left out.", "The supercell has 96 atoms and repeats every 9.1 Å, with the crystal's lattice held. The vacancy is made by removing Sr²⁺, against a uniform background charge, so no polaron goes with it.", "The potential's own figures and the size corrections come from structures that the learned potential PET-MAD relaxed and DFT didn't. The potential was trained on r²SCAN, and has no notion of charge.", "Each energy has its own size correction, for the strain between the defect and its periodic copies, which the potential finds in a cell of 288 atoms. By a sum over point charges, the charge's interaction with its copies makes the barrier too high by about 0.7 eV divided by the static permittivity, which wasn't calculated.", "The search follows a limited number of forms and hops, and can miss a lower path.", "Fixed settings of the search for hops, unless a run says otherwise: BFGS relaxes the defect's forms to 0.015 eV/Å or for 150 steps, whichever comes first. Each hop is first relaxed halfway along, in up to 5 of the roomiest ways past the atoms in between. Only hops that may bear on a barrier, and a few more, get a band, by one of those ways. Another way gets one only if its middle lies below that band's top, so a lower way can be missed. A band starts with 5 to 9 images between its ends, and has springs of 1 eV/Å² and the improved tangent. FIRE moves it to 0.3 eV/Å or for 25 steps, and then, with its top image climbing and looser limits for the others, to 0.04 eV/Å or for 80 steps. A band that passes a resting place is split there. A top image that hasn't settled is then moved on its own, by BFGS. A hop is given up if its ends relax to other places, if over 0.12 eV/Å is left on its top image, or if an atom jumps over 2.2 Å between images. In a larger cell BFGS relaxes each form and saddle to 0.01 eV/Å or for 110 steps, with a saddle kept from moving along its unstable mode, or along its band if none is found. It counts as lost there if its fastest atom's distance to one of its 4 nearest neighbours changes by over 0.3 Å. Any band still running 120 minutes into the search is stopped, and so is any relaxation at 180 minutes.", "Fixed settings of the denser bands in PET-MAD: up to 12 hops that still have no saddle, and may decide the easiest path or the barrier that was asked for, get such bands from two starts, and keep the lower. Those have 7 to 35 images between their ends, whatever number the run has set, and springs of 5 eV/Å². FIRE moves them whole for up to 250 steps, and only then do their top images climb, by BFGS. They are given up 220 minutes into the search, and in this potential the search's other two limits on time are 180 minutes longer than usual.", "Fixed settings of DFT's correction of a hop: it takes up to 10 quasi-Newton steps, which start from the potential's force constants and move no atom over 0.2 Å. They end once the next is predicted to change the energy by under 0.02 eV, or 0.06 after the last that is allowed, and that change is added. A saddle whose first forces reach 0.15 eV/Å (rms) is also tested by a step off it, if any step is left.", "The remaining notes are on the crystal's structure and ground state.", "The gap in r²SCAN is typically 20 to 30% too narrow, by our tests."], "caution": "The crystal's structure or ground state is in some doubt; see the notes after the results.", "values": {"barrier_eV": 2.69, "path_crosses_the_crystal": "in the ab plane", "hops_calculated_in_DFT": [{"between": "two Sr sites", "length_Å": 3.85, "saddle_above_the_lowest_form_eV": 2.69}], "neighbours_of_the_moving_ion": {"at_the_limiting_saddle": "4 O at 2.26 to 2.30 Å and 6 Si at 3.11 to 3.34 Å", "nearest_other_atom_there": "O at 3.24 Å", "nearest_O_there_had_they_not_moved": "1.93 to 2.07 Å", "nearest_O_when_it_is_on_its_lattice_site": "12 at 2.63 to 3.00 Å"}, "size_correction_in_the_barrier_eV": -0.03, "by_the_learned_potential_alone": {"barrier_eV": 2.84, "energies_along_the_limiting_hop_without_size_correction_eV": [0.0, 0.15, 0.86, 2.07, 2.87, 2.07, 0.88, 0.16, 0.01], "limiting_hop_bows_by_Å": 0.0}}, "structure": {"cell": {"a": 5.242, "b": 9.29, "c": 13.467}, "sites": [["Sr", "8f", 0, 0.1591, 0.0836], ["Si", "8f", 0, 0.008, 0.6381], ["Si", "8f", 0, 0.1764, 0.8172], ["O", "8e", 0.25, 0.2515, 0.25], ["O", "8f", 0, 0.0144, 0.7569], ["O", "8f", 0, 0.1626, 0.3977], ["O", "16g", 0.2455, 0.0924, 0.9066]], "relaxed_in": "r²SCAN", "starting_structure": "a measured one from the Crystallography Open Database"}, "ground_state": {"method": "r²SCAN", "program": "dft", "energy_above_hull_meV_per_atom": 117, "magnetic_order": "none"}, "notes_on_the_results": {"notes": ["The path that was followed crosses the crystal along a. With other hops, which only the potential followed here and puts no higher than the limiting one, a path crosses the crystal in the ab plane.", "On the potential's vacancy and saddle, r²SCAN found forces of 0.17 eV/Å (rms). Relaxing them in r²SCAN moved atoms by up to 0.04 Å. That took 2 steps for the vacancy and 1 step for the saddle.", "Of 5 candidate hops, the potential has a finished band for 2. The search dropped 3 of the 5 beforehand, for lying over about 5 eV halfway or for sliding to another resting place. With no correction for the cell's size, it has the limiting hop's top at 2.87 eV. The lowest hop that this calculation left to the potential is one of 3.72 Å along ⟨021⟩, with its top at 2.55 eV.", "No barrier is given for all three directions, since the search in the learned potential found no path in all three directions among the hops of up to 6.3 Å that it screened. It dropped 3 of those, for lying over about 5 eV halfway or for sliding to another resting place. Longer hops weren't tried.", "In the supercell the potential has 2.87 eV for the saddle that limits its own easiest path, and on the same structures, with no atom moved, a second potential, PET-OMat, has 2.74 eV.", "The remaining notes are on the crystal's structure and ground state.", "Learned potentials relaxed some other structures of this formula and put them higher, and DFT didn't calculate them, so one may still be lower."]}, "run_times": {"this_property": ["The learned potential PET-MAD, relaxations and nudged elastic bands for a vacancy's hops, then single points of the smaller cell in PET-OMat (95 atoms, at least 2 paths, minima and saddles relaxed again with 287 atoms): 6.5 min on 16 vCPUs (AMD EPYC).", "The learned potential PET-MAD, finite-difference Hessian to precondition DFT's steps, 2 runs (95 atoms): 76 to 86 s each on 4 vCPUs (Intel Xeon).", "r²SCAN single point, 5 runs (95 atoms, 1 k-point, charged cell): 21 to 24 s each on 4 vCPUs (AMD EPYC), summing to 1.9 min.", "Together these used 2.0 vCPU-hours."]}}